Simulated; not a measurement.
{"formula": "Sc2Rh2Zn15", "space_group": "R-3m", "property": "electric field gradients and quadrupole couplings", "method": {"name": "r²SCAN", "program": "dft", "known_error": "In our tests on 74 crystals, 83 quadrupole couplings of various elements lay typically 10% from the measured ones, and within 25% four times in five, though small ones can be far off."}, "notes": ["The gradients are for atoms at rest. Vzz is the tensor's principal value of largest size. A coupling is the size of eQVzz/h, for the isotope's tabulated quadrupole moment Q (Stone, IAEA, INDC(NDS)-0833, 2021). A site's number counts its element's sites in the structure's order."], "caution": "Some of these results are doubtful; see the notes after them.", "structure": {"cell": {"a": 8.8, "c": 12.636}, "sites": [["Sc", "6c", 0, 0, 0.3227], ["Rh", "6c", 0, 0, 0.112], ["Zn", "9d", 0.5, 0, 0.5], ["Zn", "18f", 0.2871, 0, 0], ["Zn", "18h", 0.1632, 0.8368, 0.4811]], "relaxed_in": "r²SCAN", "starting_structure": "a calculated one from the Alexandria database"}, "values": {"sites": {"Sc": {"Vzz_1e21_V_per_m2": -1.46, "asymmetry": 0.0, "Vzz_axis": "along c (towards a neighbouring Rh)", "isotope": "45Sc", "quadrupole_coupling_size_MHz": 7.76, "highest_NQR_line_MHz": 1.66}, "Rh": {"Vzz_1e21_V_per_m2": 4.02, "asymmetry": 0.0}, "Zn1": {"Vzz_1e21_V_per_m2": -4.34, "asymmetry": 0.57, "isotope": "67Zn", "quadrupole_coupling_size_MHz": 12.8, "highest_NQR_line_MHz": 3.63}, "Zn2": {"Vzz_1e21_V_per_m2": -1.81, "asymmetry": 0.88, "isotope": "67Zn", "quadrupole_coupling_size_MHz": 5.33, "highest_NQR_line_MHz": 1.44}, "Zn3": {"Vzz_1e21_V_per_m2": 2.67, "asymmetry": 0.18, "isotope": "67Zn", "quadrupole_coupling_size_MHz": 7.86, "highest_NQR_line_MHz": 2.34}}}, "ground_state": {"method": "r²SCAN", "program": "dft", "energy_above_hull_meV_per_atom": 74, "magnetic_order": "none"}, "notes_on_the_results": {"notes": ["At Rh, Zn1, Zn2 and Zn3, a coarser mesh of k-points may change the gradient by up to a quarter, or by 0.04 × 10²¹ V/m² where it is small.", "Where the asymmetry is near 1, Vzz's sign and axis say little."]}, "run_times": {"this_property": ["r²SCAN single point with electric field gradients, 2 runs (19 atoms): 15 s (400 k-points) and 42 s (864 k-points) on 16 vCPUs (Intel Xeon)."]}}